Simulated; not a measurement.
{"formula": "Cs2Ac2NpS6", "space_group": "C2/m", "property": "band gap", "method": {"name": "HSE06, without phonons or spin–orbit coupling", "program": "dft", "known_error": "We have no test on such magnets, and in our tests on four magnetic dioxides of actinides HSE06 missed the measured gap by 0.3 eV on average."}, "notes": ["Spin–orbit coupling, which is left out, splits a partly filled f shell, and may change this gap markedly.", "Coordinates of k are in the reciprocal axes of the conventional cell.", "The remaining notes are on the crystal's structure and ground state.", "A partly filled 5f shell has several states in r²SCAN, and a calculation can end in one that is up to 0.1 eV per atom above the lowest, with another gap and another ranking of the magnetic orders.", "The ground state's moments on neptunium are the spins alone, without the orbital moments that spin–orbit coupling brings. The real moments on neptunium, and their order, may be quite different, or they may vanish.", "r²SCAN puts the filled 5f levels of neptunium too high and the empty ones too low, so the real gap may be much wider than r²SCAN's.", "r²SCAN+rVV10 can choose the wrong magnetic order, or give one to a crystal that really has none."], "caution": "The crystal's structure or ground state is in some doubt; see the notes after the results.", "values": {"band_gap_eV": 2.82, "gap_type": "direct", "valence_top_at": "zone-boundary point k = (0.5, 0.5, −0.5)", "conduction_bottom_at": "zone-boundary point k = (0.5, 0.5, −0.5)", "least_direct_gap_eV": 2.82, "band_gap_with_spin_orbit_eV": null}, "structure": {"cell": {"a": 7.505, "b": 12.835, "c": 8.5, "beta": 107.27}, "sites": [["Cs", "4g", 0, 0.1712, 0], ["Ac", "4h", 0, 0.3346, 0.5], ["Np", "2c", 0, 0, 0.5], ["S", "4i", 0.2402, 0, 0.3159], ["S", "8j", 0.2151, 0.1551, 0.6832]], "relaxed_in": "r²SCAN+rVV10", "starting_structure": "a calculated one from the Alexandria database"}, "ground_state": {"method": "r²SCAN+rVV10", "program": "dft", "energy_above_hull_meV_per_atom": 51, "band_gap_eV": 1.46, "band_gap_with_spin_orbit_eV": 1.3, "magnetic_order": "ferromagnetic", "kind_of_order_is_decided_in_this_method": false}, "notes_on_the_results": {"notes": ["Both edges belong to the majority spin.", "HSE06 with spin–orbit coupling isn't set up here for magnets. The change that the coupling makes in r²SCAN+rVV10 would leave a gap of 2.66 eV, but what it does to this partly filled shell there needn't hold in HSE06.", "The remaining notes are on the crystal's structure and ground state.", "The magnetic order is undecided, since the lowest states are too close to rank with confidence. The spins lie 7.4 Å or more apart and hardly couple, so they would be paramagnetic at all but the lowest temperatures.", "The gap depends on the order: in r²SCAN+rVV10 and on the same k-points, another state, with opposed spins and no net moment, has a gap that is 0.09 eV wider."]}, "run_times": {"this_property": ["HSE06 single point with band energies, 2 runs (11 atoms, 3×3×3 k-mesh, bands at 7 k-points, spin-polarised): 6.9 to 8.6 min each on 32 vCPUs (Intel Xeon).", "PBEsol+U single point, 3 runs (11 atoms, 8 k-points, spin-polarised): 39 s to 1.9 min each on 4 vCPUs (Intel Xeon), summing to 3.9 min.", "PBEsol+U search for the lowest filling of the orbitals (11 atoms, 8 k-points, spin-polarised, light settings): 63 s on 4 vCPUs (Intel Xeon).", "Together these used 8.6 vCPU-hours."]}}